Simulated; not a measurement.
{"formula": "Tl4BiSc3Te8", "space_group": "R-3m", "property": "orbital make-up of the electronic states", "method": {"name": "r²SCAN+rVV10, with Löwdin's projections of the states", "program": "our DFT code", "known_error": "In our tests on 61 crystals, our DFT code and VASP agreed within 0.05 eV on a centre and 1 point on a share nine times in ten, but another choice of orbitals often changes a share by 10 to 60% of itself, and typically moves a centre by 0.1 eV, or by 0.3 for an early metal's d and 0.7 for a metal's p."}, "notes": ["Our DFT code projects the states on free atoms' orbitals, made orthogonal by Löwdin's method, and our own script averages over energy, so counts and shares are approximate.", "A shell's centre is the mean energy of the middle 80% of its filled states, over all its element's atoms, and its marks are the means around their 10% and 90% points. Its count includes its share of the bonds, so a formally empty shell has one too.", "Energies are from the valence-band top, and states are counted down to −17 eV. A shell may have gaps between its marks, so its centre is a mean and needn't be a level. Weight in a distant band can pull a mark far out, and the centre too.", "The shares of the highest filled and the lowest empty state are means over any states that are degenerate with them. Those within 0.3 eV can differ, since a flatter band nearby can outweigh that state.", "The rest of the states lies in shells that aren't named, such as most elements' outer s, or in no orbital, as between the atoms. Most metals' empty p shells aren't projected on, so their neighbours' counts and shares take in part of that weight.", "The d shell of Sc is wide enough to take in part of the neighbours' states, so its weight in the filled states can be too high.", "These states are calculated without spin–orbit coupling, which would split Bi 6p, Te 5p and Tl 6p, and could mix or swap the make-up of the band edges.", "The remaining notes are on the crystal's structure and ground state.", "Without spin–orbit coupling, the gap in r²SCAN+rVV10 of a compound of Pb, Bi or Po can be far wider than the real one, as it is in PbTe and Bi₂Te₃.", "With spin–orbit coupling a gap in r²SCAN+rVV10 is usually too narrow, so it needn't be nearer the real one than the gap without."], "values": {"filled_shells": {"Tl 6s": {"electrons_per_atom": 1.9, "centre_eV": -5.74, "lower_mark_eV": -7.1, "upper_mark_eV": -1.9}, "Tl 6p": {"electrons_per_atom": 1.1, "centre_eV": null, "lower_mark_eV": null, "upper_mark_eV": -2.1}, "Bi 6s": {"electrons_per_atom": 2.0, "centre_eV": -11.59, "lower_mark_eV": -13.4, "upper_mark_eV": -5.0}, "Bi 6p": {"electrons_per_atom": 2.5, "centre_eV": null, "lower_mark_eV": null, "upper_mark_eV": -2.6}, "Sc 3d": {"electrons_per_atom": 1.6, "centre_eV": -2.86, "lower_mark_eV": null, "upper_mark_eV": -1.7}, "Te 5s": {"electrons_per_atom": 1.8, "centre_eV": -11.54, "lower_mark_eV": -12.6, "upper_mark_eV": -9.4}, "Te 5p": {"electrons_per_atom": 4.6, "centre_eV": -3.0, "lower_mark_eV": -5.2, "upper_mark_eV": -1.6}}, "shares_within_0.3_eV_of_the_valence_band_top_percent": {"Te 5p": 70, "Tl 6s": 21, "Sc 3d": 3, "Tl 6p": 2, "Bi 6p": 2, "Te 5s": 1, "the rest": 1}, "shares_within_0.3_eV_of_the_conduction_band_bottom_percent": {"Sc 3d": 67, "Tl 6p": 10, "Bi 6p": 8, "Te 5p": 5, "Te 5s": 2, "the rest": 7}, "shares_of_the_highest_filled_state_percent": {"Te 5p": 75, "Tl 6s": 22, "Bi 6p": 2, "Te 5s": 1, "the rest": 1}, "shares_of_the_lowest_empty_state_percent": {"Bi 6p": 52, "Tl 6p": 30, "Te 5p": 7, "Te 5s": 6, "the rest": 4}}, "structure": {"cell": {"a": 8.619, "c": 23.99}, "sites": [["Tl", "3a", 0, 0, 0], ["Tl", "9e", 0.5, 0, 0], ["Bi", "3b", 0, 0, 0.5], ["Sc", "9d", 0.5, 0, 0.5], ["Te", "6c", 0, 0, 0.2346], ["Te", "18h", 0.1595, 0.8405, 0.0968]], "relaxed_in": "r²SCAN+rVV10", "starting_structure": "a calculated one from the Alexandria database"}, "ground_state": {"method": "r²SCAN+rVV10", "program": "our DFT code", "energy_above_hull_meV_per_atom": 8, "magnetic_order": "none"}, "notes_on_the_results": {"notes": ["Part of Tl 6p lies far down, among the s bands, which pull its lower mark down to −11.8 eV, and can pull its centre too, which comes out at −5.07 eV, so neither is given as a value.", "Part of Bi 6p lies far down, among the s bands, which pull its lower mark down to −10.6 eV, and can pull its centre too, which comes out at −4.73 eV, so neither is given as a value.", "Part of Sc 3d lies far down, among the s bands, which pull its lower mark down to −7.4 eV, so that isn't given as a value.", "The remaining notes are on the crystal's structure and ground state.", "Spin–orbit coupling takes the ground state's density of states at the Fermi level from 0.00 to 0.03 per eV per atom."]}, "run_times": {"this_property": ["Our DFT code, r²SCAN+rVV10 single point with density of states (16 atoms, 4×4×4 k-mesh, 8×8×8 k-mesh for the density of states): 43 s on 16 vCPUs (Intel Xeon)."]}}